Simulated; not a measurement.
{"formula": "CaGa2Cl8", "space_group": "C2/m", "property": "electric field gradients and quadrupole couplings", "method": {"name": "r²SCAN+rVV10", "program": "dft", "known_error": "In our tests on 74 crystals, 83 quadrupole couplings of various elements lay typically 10% from the measured ones, and within 25% four times in five, though small ones can be far off."}, "notes": ["The gradients are for atoms at rest. Vzz is the tensor's principal value of largest size. A coupling is the size of eQVzz/h, for the isotope's tabulated quadrupole moment Q (Stone, IAEA, INDC(NDS)-0833, 2021). A site's number counts its element's sites in the structure's order.", "The remaining notes are on the crystal's structure and ground state.", "The gap of a halide in r²SCAN+rVV10 is typically 25 to 35% too narrow, by our tests."], "caution": "The crystal's structure or ground state is in some doubt; see the notes after the results.", "values": {"sites": {"Ca": {"Vzz_1e21_V_per_m2": 1.44, "asymmetry": 0.76, "isotope": "43Ca", "quadrupole_coupling_size_MHz": 1.42, "highest_NQR_line_MHz": 0.286}, "Ga": {"Vzz_1e21_V_per_m2": -4.88, "asymmetry": 0.14, "isotope": "69Ga", "quadrupole_coupling_size_MHz": 20.2, "highest_NQR_line_MHz": 10.1}, "Cl1": {"Vzz_1e21_V_per_m2": 16.7, "asymmetry": 0.14, "Vzz_axis": "towards a neighbouring Ga", "isotope": "35Cl", "quadrupole_coupling_size_MHz": 33.0, "highest_NQR_line_MHz": 16.6}, "Cl2": {"Vzz_1e21_V_per_m2": 20.5, "asymmetry": 0.07, "Vzz_axis": "towards a neighbouring Ga", "isotope": "35Cl", "quadrupole_coupling_size_MHz": 40.5, "highest_NQR_line_MHz": 20.3}, "Cl3": {"Vzz_1e21_V_per_m2": 15.6, "asymmetry": 0.35, "Vzz_axis": "towards a neighbouring Ga", "isotope": "35Cl", "quadrupole_coupling_size_MHz": 30.8, "highest_NQR_line_MHz": 15.7}}}, "structure": {"cell": {"a": 12.706, "b": 7.704, "c": 6.299, "beta": 98.7}, "sites": [["Ca", "2a", 0, 0, 0], ["Ga", "4i", 0.1939, 0, 0.6504], ["Cl", "4i", 0.1796, 0, 0.2967], ["Cl", "4i", 0.3601, 0, 0.7723], ["Cl", "8j", 0.1039, 0.2212, 0.7554]], "relaxed_in": "r²SCAN+rVV10", "starting_structure": "a calculated one from the Open Quantum Materials Database"}, "ground_state": {"method": "r²SCAN+rVV10", "program": "dft", "energy_above_hull_meV_per_atom": 20, "magnetic_order": "none"}, "notes_on_the_results": {"notes": ["By Löwdin's projections, Cl1's p orbital along the axis of Vzz holds 1.63 electrons, and the two across it 1.90 each on average; Cl2's p orbital along the axis of Vzz holds 1.59 electrons, and the two across it 1.91 each on average; Cl3's p orbital along the axis of Vzz holds 1.63 electrons, and the two across it 1.88 each on average. These counts move charge from anions to cations, so they compare only between sites with like neighbours, and to about 0.03 electron. In our tests such counts followed large changes of a gradient, but not always those of about 10%.", "The remaining notes are on the crystal's structure and ground state.", "The crystal lies 20 meV per atom above another structure of this formula, one built by analogy with a form of EuAl₂Cl₈, in space group P2/c."]}, "run_times": {"this_property": ["r²SCAN+rVV10 single point with electric field gradients (11 atoms, 126 k-points): 10 s on 16 vCPUs (Intel Xeon).", "r²SCAN+rVV10 single point (11 atoms, 126 k-points): 12 s on 16 vCPUs (Intel Xeon).", "Together these used 5.9 vCPU-minutes."]}}